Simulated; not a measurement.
{"formula": "CdZn2O3", "space_group": "Cc", "property": "electronic permittivity and Born charges", "method": {"name": "HSE06 perturbation theory, with the ions held, on the structure from r²SCAN", "program": "dft", "known_error": "In our tests of HSE06 on 19 crystals without moments, the electronic permittivity was typically 2% from the measured one, and at worst 35% too low."}, "notes": ["The indices and the reflectance, at normal incidence, hold well below the gap and above the vibrations, and the polarisability is by Clausius and Mossotti's relation. A single permittivity is a mean over directions, and the single index and the reflectance follow from the mean electronic permittivity. The principal indices are listed lowest first, and the birefringence is their spread.", "Tensors have x along a and y in the plane of a and b, and a Born tensor is that of the atom at its site's listed position, with a row for each direction of the field. An element's sites are numbered in the structure's order.", "The structure's stability wasn't tested in HSE06.", "The remaining notes are on the crystal's structure and ground state.", "The gap of an oxide of Zn, Cd, In or tetravalent Sn in r²SCAN is often half the real one."], "caution": "Some of these results are doubtful; see the notes after them.", "structure": {"cell": {"a": 5.761, "b": 10.081, "c": 5.713, "beta": 108.58}, "sites": [["Cd", "4a", 0, 0.0876, 0], ["Zn", "4a", 0.0004, 0.4176, 0.0068], ["Zn", "4a", 0.0017, 0.2558, 0.508], ["O", "4a", 0.0987, 0.4189, 0.3716], ["O", "4a", 0.1405, 0.2671, 0.8741], ["O", "4a", 0.1429, 0.0986, 0.403]], "relaxed_in": "r²SCAN", "starting_structure": "a calculated one from the Alexandria database"}, "values": {"electronic_permittivity": 4.15, "refractive_index": 2.04, "principal_refractive_indices": [2.029, 2.039, 2.041], "birefringence": 0.013, "reflectance_below_the_gap": 0.116, "electronic_polarisability_Å3_per_formula_unit": 9.61, "electronic_permittivity_tensor": [[4.16, 0, 0.02], [0, 4.16, 0], [0.02, 0, 4.12]], "born_charges_e": [{"site": "Cd", "mean": 2.25, "tensor": [[2.27, -0.01, 0.01], [-0.01, 2.28, -0.04], [0.01, 0.05, 2.19]]}, {"site": "Zn1", "mean": 2.12, "tensor": [[2.12, 0.08, -0.02], [-0.08, 2.12, 0], [-0.02, 0.01, 2.12]]}, {"site": "Zn2", "mean": 2.13, "tensor": [[2.11, 0.09, 0.04], [-0.08, 2.13, -0.05], [0.04, 0.06, 2.14]]}, {"site": "O1", "mean": -2.17, "tensor": [[-2.12, 0.01, 0], [0.01, -2.2, 0], [0.02, 0.02, -2.17]]}, {"site": "O2", "mean": -2.17, "tensor": [[-2.19, 0.05, -0.03], [0.05, -2.14, -0.04], [-0.02, 0.01, -2.17]]}, {"site": "O3", "mean": -2.16, "tensor": [[-2.19, 0.05, 0], [0.04, -2.18, -0.02], [-0.03, -0.01, -2.12]]}]}, "ground_state": {"method": "r²SCAN", "program": "dft", "energy_above_hull_meV_per_atom": 47, "magnetic_order": "none"}, "notes_on_the_results": {"notes": ["The field's first k-mesh was too coarse, so HSE06's response is from a finer one.", "Where the gap without exact exchange is narrow or closed, as it is here, HSE06's electronic permittivity can be far off."]}, "run_times": {"this_property": ["HSE06 single point (12 atoms, 60 k-points): 30 s on 16 vCPUs (AMD EPYC).", "HSE06 DFPT permittivity and Born charges with their ground state (12 atoms, 60 k-points): 13 min on 16 vCPUs (AMD EPYC).", "HSE06 DFPT permittivity and Born charges with their ground state (12 atoms, 6×6×6 k-mesh, 8×8×8 k-mesh for the field's response in a reduced basis, 12-point k-mesh for the exact exchange in that response): 24 min on 32 vCPUs (AMD EPYC).", "Together these used 17 vCPU-hours."]}}